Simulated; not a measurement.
{"subject": "Ge with Pb on 1.56% of the Ge sites (6.8×10²⁰ cm⁻³)", "series": ["Dopants on 1.56% of the Ge sites of Ge (6.8×10²⁰ cm⁻³)", "Pb in Ge"], "host": {"name": "Ge", "space_group": "Fd-3m", "conventional_vectors_ang": {"a": [5.676, 0.0, 0.0], "b": [0.0, 5.676, 0.0], "c": [0.0, 0.0, 5.676]}, "about": "Its lattice was relaxed beforehand in our DFT code, with r²SCAN. Its conduction edge is taken at L, whose valleys hold nearly all of its electrons, though at this lattice most of these methods put the valley at Γ a little lower.", "conduction_edge_at": "L", "valence_edge_at": "Γ"}, "cell": {"about": "One neutral dopant in a periodic cell with the undoped lattice, so the dopants form an ordered array, all of them substitutional, with no pairs, clusters or compensating defects. It doesn't show whether so much can be dissolved, or how much of it would be active in a real sample. In particular, one neutral dopant can't form a negative DX centre by taking another's electron.", "formula": "Ge63Pb", "nearest_dopants_apart_ang": 11.4, "vectors_ang": [[11.353, 0.0, 0.0], [0.0, 11.353, 0.0], [0.0, 0.0, 11.353]]}, "structure": {"method": "r²SCAN in VASP 6.6.1 (our patched build), on a k-mesh of 3×3×3, through Γ, with our own optimiser. PBEsol first relaxed 6 starts with no symmetry in a cell of 64 atoms: the dopant on its site, with its neighbours moved out or in, with a bond broken in either of two ways, and shaken. r²SCAN then relaxed the lowest few there, each with the symmetry that it nearly had, and the best once more with no symmetry and a bond stretched. A form with less symmetry is taken only if it's lower by about 0.03 eV. In r²SCAN, a dopant whose valence differs from the replaced atom's began with a moment, and unless one is given lost it, or was lower without it. A hybrid's own relaxation, which wasn't run, might trap a carrier that this leaves free.", "site": "Ge site, beside 4 Ge", "point_group": "-43m", "keeps_the_site's_symmetry": true, "dopant's_move_ang": 0.0, "bonds_ang": ["Ge 2.631", "Ge 2.631", "Ge 2.631", "Ge 2.631"], "the_replaced_atom's_bonds_ang": ["Ge 2.458", "Ge 2.458", "Ge 2.458", "Ge 2.458"], "atoms_near_the_dopant_ang": ["Pb 0.000 0.000 0.000", "Ge -1.519 -1.519 -1.519", "Ge -1.519 1.519 1.519", "Ge 1.519 -1.519 1.519", "Ge 1.519 1.519 -1.519", "Ge -0.003 2.867 2.867", "Ge 0.003 2.867 -2.867", "Ge 2.867 2.867 -0.003", "Ge -2.867 2.867 0.003", "Ge 0.003 -2.867 2.867", "Ge -0.003 -2.867 -2.867", "Ge 2.867 -0.003 2.867", "Ge 2.867 0.003 -2.867", "Ge 2.867 -2.867 0.003", "Ge -2.867 0.003 2.867", "Ge -2.867 -0.003 -2.867", "Ge -2.867 -2.867 -0.003"]}, "lattice_strain": {"method": "r²SCAN in VASP 6.6.1 (our patched build): the doped cell's stress, less the undoped cell's and corrected for the plane waves' cutoff and the forces left on its atoms, over the host's stiffness. This is the strain that would free the cell, to first order, averaged over the dopant's orientations. It includes the free carriers' own effect. The bands below are at the undoped lattice, and the gap's further change is the undoped host's under this strain, in r²SCAN.", "known_error": "Against measured lattices, for 17 dopants in Si, Ge, diamond, GaAs, GaSb and two oxides, the median error in the strain over the dopants' density was 0.25 Å³, or 9%, with every sign right, which passed our check. In those oxides, Nb's in SrTiO₃ was 1% too large, and Sn's in In₂O₃ 37% too small. It has no layered host.", "mean_linear_strain_percent": 0.348, "linear_strain_over_the_dopants'_density_ang3": 5.09, "gap's_further_change_eV": -0.035}, "bands": {"method": "Each method is a self-consistent run in VASP 6.6.1 (our patched build) on the structure above, with a Gaussian smearing of 0.08 eV and no spin–orbit coupling. Our own script unfolds its orbitals by projecting them on the host's Bloch states. A doped cell's band edge is where most of the weight of the host's edge state has gone, so the dopant's own states may lie in the gap beyond it. Where the dopant splits degenerate states, an edge or valley is the mean of those that fold onto one k-point of the cell. Changes are from the same cell with no dopant, and an edge's own shift is against the mean potential at the cores of the host's atoms beyond the dopant's neighbours. A share on an atom is that of the weight within all the atoms' spheres. Carriers count as free where over half of their orbital (or 35%, if that gives a whole number of them) lies on the host's few states nearest the edge, or nearly all on its nearest dozen, and the edge itself holds some. Two filled orbitals that share one such state evenly count as one. The plane waves reach 330 eV, with the PAW files Ge_GW and Pb_d_GW. HSE06 takes Pb_d for the dopant. The array folds host states near the conduction edge onto each other, and the dopant's self-consistent potential mixes them. The scattering potential is the root-mean-square matrix element between those that first become nearly level, about 0.02 eV from the edge and 0.96 Å⁻¹ apart, times the cell's volume. Where a second band is nearly level at the same wavevector, the mean includes the element with it too, which may be zero by symmetry. In the Born approximation the rate of scattering between them goes as its square. It isn't a mobility, and says nothing of scattering between other states. It's left out where the dopant mixes them strongly with further levels.", "known_error": "It missed our check on the differences between one host's dopants. In our tests on F in ZnO and Al in Si, a cutoff of 620 eV with finer grids moved the meta-GGAs' change of gap, Fermi level and mass by at most 1%. For Al in 54 atoms of Si, a finer k-mesh moved HSE06's by 3%, 1% and under 1%. The array's shape matters. For 147 dopants in two shapes of cell, scaled to one concentration, r²SCAN's change of gap differed by a median of 0.012 eV (28% of it), and for one in ten by over 0.04 eV, or more than its own size.", "HSE06, a screened hybrid": {"k_mesh": "2×2×2, shifted off Γ", "spin": "It was run without spin.", "outcome": "It gives no free carriers.", "undoped_gap_eV": 0.734, "gap_change_eV": -0.037, "conduction_edge": {"shift_eV": 0.005, "weight_kept_percent": 99, "on_the_dopant_percent": 1.1, "split_between": [{"shift_eV": -0.065, "weight_percent": 7}, {"shift_eV": -0.001, "weight_percent": 74}, {"shift_eV": 0.062, "weight_percent": 17}]}, "valence_edge": {"shift_eV": 0.042, "weight_kept_percent": 98, "on_the_dopant_percent": 2.8}, "gap_between_the_cell's_filled_and_empty_bands_at_the_k_points_run_eV": 0.627, "next_valleys": [{"band": "conduction", "at": "Γ", "from_the_edge_when_undoped_eV": -0.042, "change_eV": 0.01}, {"band": "conduction", "at": "0.81 of the way from Γ to X", "from_the_edge_when_undoped_eV": 0.322, "change_eV": -0.006}], "conduction_band_at_the_level_that_one_electron_for_each_dopant_would_reach": {"slope_over_the_undoped_band's": 1.0, "at_each_pair_of_k_points": [1.0, 1.0, 1.0, 1.0], "with_only_the_seven_nearest_put_down_to_the_array": 1.0, "with_the_array's_own_slowing": 1.0, "weight_kept_percent": 98, "on_the_dopant_percent": 1.0, "mostly_in_its_shell": "s", "on_the_replaced_atom_when_undoped_percent": 1.6}, "scattering_potential_for_electrons_eV_ang3": 42.0, "notes": ["The cell's own gap is narrower than that between these edges, since other states lie between them.", "In this method the undoped conduction band has another state 0.03 eV further into the gap than the edge that is followed, and so a narrower gap than is given."]}, "r²SCAN, a meta-GGA": {"k_mesh": "6×6×6, shifted off Γ", "spin": "It was run without spin.", "outcome": "It gives no free carriers.", "undoped_gap_eV": 0.448, "gap_change_eV": -0.037, "conduction_edge": {"shift_eV": 0.005, "weight_kept_percent": 98, "on_the_dopant_percent": 1.4, "split_between": [{"shift_eV": -0.001, "weight_percent": 74}, {"shift_eV": 0.054, "weight_percent": 19}]}, "valence_edge": {"shift_eV": 0.042, "weight_kept_percent": 98, "on_the_dopant_percent": 2.7}, "gap_between_the_cell's_filled_and_empty_bands_at_the_k_points_run_eV": 0.328, "next_valleys": [{"band": "conduction", "at": "Γ", "from_the_edge_when_undoped_eV": -0.062, "change_eV": 0.008}, {"band": "conduction", "at": "0.81 of the way from Γ to X", "from_the_edge_when_undoped_eV": 0.346, "change_eV": -0.005}], "conduction_band_at_the_level_that_one_electron_for_each_dopant_would_reach": {"slope_over_the_undoped_band's": 1.0, "at_each_pair_of_k_points": [1.0, 1.0, 1.0, 1.0], "with_only_the_seven_nearest_put_down_to_the_array": 1.0, "with_the_array's_own_slowing": 1.0, "weight_kept_percent": 98, "on_the_dopant_percent": 1.2, "mostly_in_its_shell": "s", "on_the_replaced_atom_when_undoped_percent": 1.6}, "scattering_potential_for_electrons_eV_ang3": 40.0, "notes": ["The cell's own gap is narrower than that between these edges, since other states lie between them.", "In this method the undoped conduction band has another state 0.06 eV further into the gap than the edge that is followed, and so a narrower gap than is given."]}, "TASK, a meta-GGA made for band gaps": {"k_mesh": "6×6×6, shifted off Γ", "spin": "It was run without spin.", "outcome": "It gives no free carriers.", "undoped_gap_eV": 0.785, "gap_change_eV": -0.047, "conduction_edge": {"shift_eV": -0.001, "weight_kept_percent": 98, "on_the_dopant_percent": 1.6}, "valence_edge": {"shift_eV": 0.046, "weight_kept_percent": 98, "on_the_dopant_percent": 2.8}, "gap_between_the_cell's_filled_and_empty_bands_at_the_k_points_run_eV": 0.645, "next_valleys": [{"band": "conduction", "at": "Γ", "from_the_edge_when_undoped_eV": -0.077, "change_eV": 0.011}, {"band": "conduction", "at": "0.81 of the way from Γ to X", "from_the_edge_when_undoped_eV": 0.439, "change_eV": -0.004}], "conduction_band_at_the_level_that_one_electron_for_each_dopant_would_reach": {"slope_over_the_undoped_band's": 1.0, "at_each_pair_of_k_points": [1.0, 1.0, 1.0, 1.0], "with_only_the_seven_nearest_put_down_to_the_array": 1.0, "with_the_array's_own_slowing": 1.0, "weight_kept_percent": 98, "on_the_dopant_percent": 1.3, "mostly_in_its_shell": "s", "on_the_replaced_atom_when_undoped_percent": 1.6}, "scattering_potential_for_electrons_eV_ang3": 38.0, "notes": ["The cell's own gap is narrower than that between these edges, since other states lie between them.", "In this method the undoped conduction band has another state 0.08 eV further into the gap than the edge that is followed, and so a narrower gap than is given."]}, "LAK, a meta-GGA made for gaps and bonding": {"k_mesh": "6×6×6, shifted off Γ", "spin": "It was run without spin.", "outcome": "It gives no free carriers.", "undoped_gap_eV": 0.754, "gap_change_eV": -0.047, "conduction_edge": {"shift_eV": 0.001, "weight_kept_percent": 98, "on_the_dopant_percent": 0.8, "split_between": [{"shift_eV": -0.006, "weight_percent": 89}, {"shift_eV": 0.074, "weight_percent": 9}]}, "valence_edge": {"shift_eV": 0.048, "weight_kept_percent": 97, "on_the_dopant_percent": 3.0}, "gap_between_the_cell's_filled_and_empty_bands_at_the_k_points_run_eV": 0.681, "next_valleys": [{"band": "conduction", "at": "Γ", "from_the_edge_when_undoped_eV": 0.032, "change_eV": 0.005}, {"band": "conduction", "at": "0.81 of the way from Γ to X", "from_the_edge_when_undoped_eV": 0.301, "change_eV": -0.001}], "conduction_band_at_the_level_that_one_electron_for_each_dopant_would_reach": {"slope_over_the_undoped_band's": 1.0, "at_each_pair_of_k_points": [1.0, 1.0, 1.0, 1.0], "with_only_the_seven_nearest_put_down_to_the_array": 1.0, "with_the_array's_own_slowing": 1.0, "weight_kept_percent": 98, "on_the_dopant_percent": 1.3, "mostly_in_its_shell": "s", "on_the_replaced_atom_when_undoped_percent": 1.6}, "scattering_potential_for_electrons_eV_ang3": 35.0}, "agreement": "The methods agree on the number of free carriers. At the undoped lattice the gap narrows in HSE06, r²SCAN, TASK and LAK."}, "run_times": ["PBEsol relaxation of a doped cell in VASP, 6 runs (64 atoms): 252 to 454 s each on 8 vCPUs (AMD EPYC, Intel Xeon).", "r²SCAN relaxation of a doped cell in VASP (64 atoms): 211 s on 16 vCPUs (Intel Xeon).", "r²SCAN relaxation of a doped cell in VASP (64 atoms): 593 s on 32 vCPUs (AMD EPYC).", "r²SCAN stress of the doped cell in VASP (64 atoms): 458 s on 16 vCPUs (AMD EPYC).", "r²SCAN stress of the undoped cell in VASP (64 atoms): 479 s on 16 vCPUs (AMD EPYC).", "r²SCAN bands of the doped cell in VASP (64 atoms): 421 s on 32 vCPUs (AMD EPYC).", "r²SCAN bands of the undoped cell in VASP (64 atoms): 293 s on 32 vCPUs (AMD EPYC).", "TASK bands of the doped cell in VASP (64 atoms): 401 s on 32 vCPUs (AMD EPYC).", "TASK bands of the undoped cell in VASP (64 atoms): 286 s on 32 vCPUs (AMD EPYC).", "LAK bands of the doped cell in VASP (64 atoms): 426 s on 32 vCPUs (Intel Xeon).", "LAK bands of the undoped cell in VASP (64 atoms): 278 s on 32 vCPUs (Intel Xeon).", "HSE06 bands of the doped cell in VASP (64 atoms): 957 s on 32 vCPUs (Intel Xeon).", "HSE06 bands of the undoped cell in VASP (64 atoms): 974 s on 32 vCPUs (AMD EPYC)."]}